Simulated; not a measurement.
{"formula": "MnPtZn", "space_group": "Imm2", "property": "altermagnetism and spin splitting", "method": {"name": "r²SCAN", "program": "dft", "known_error": "Its classing of a given order agreed with a second analysis for all 137 antiferromagnets in our tests, so it is as sure as the calculated order and structure."}, "notes": ["The values leave out spin–orbit coupling.", "The remaining notes are on the crystal's structure and ground state.", "A non-collinear magnetic order, of which none was calculated, may be lower.", "r²SCAN can give a metal moments that are too large, or that the real one lacks, and can choose the wrong order.", "r²SCAN's large moments on Mn made several metals' volumes over 5% too large in our tests."], "caution": "The crystal's structure or ground state is in some doubt; see the notes after the results.", "values": {"is_altermagnet": false, "largest_spin_moment_within_a_sphere_μB": 3.99}, "structure": {"cell": {"a": 2.831, "b": 3.739, "c": 8.191}, "sites": [["Mn", "2a", 0, 0, 0], ["Pt", "2a", 0, 0, 0.3357], ["Zn", "2a", 0, 0, 0.6711]], "relaxed_in": "r²SCAN", "starting_structure": "a calculated one from the Alexandria database"}, "ground_state": {"method": "r²SCAN", "program": "dft", "energy_above_hull_meV_per_atom": 36, "magnetic_order": "antiferromagnetic"}, "notes_on_the_results": {"notes": ["In the calculated order, spins are opposed in half of the Mn–Mn pairs at 2.83 Å and in none at 3.74 Å. The real crystal's pattern can be another.", "It isn't an altermagnet, since a translation takes one spin's atoms to the other's, which makes the two spins' bands the same at every k-point. None of the orders that were searched is one.", "The remaining notes are on the crystal's structure and ground state.", "In its magnetic order, a distortion strains the crystal by up to 0.4% and shifts atoms by up to 0.03 Å, which is averaged out in the structure that is given."]}}